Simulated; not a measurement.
{"formula": "La2Ir3CuSn4", "space_group": "P-4m2", "property": "Mössbauer parameters", "of": {"nucleus": "193Ir"}, "method": {"name": "r²SCAN", "program": "dft", "known_error": "These runs use's own PAW data, which differ from the ground state's."}, "notes": ["Spin–orbit coupling is left out, which can move the gradients at and beside Ir and Sn. In our tests it moved some heavy elements' by next to nothing, and Bi's in Bi₂Se₃ by over half.", "The line was fitted to shifts from −2.26 to +0.26 mm/s, so one outside that range may be further off."], "caution": "Some of these results are doubtful; see the notes after them.", "structure": {"cell": {"a": 4.534, "c": 10.713}, "sites": [["La", "2g", 0, 0.5, 0.2494], ["Ir", "1a", 0, 0, 0], ["Ir", "2g", 0, 0.5, 0.6311], ["Cu", "1b", 0.5, 0.5, 0], ["Sn", "1c", 0.5, 0.5, 0.5], ["Sn", "1d", 0, 0, 0.5], ["Sn", "2g", 0, 0.5, 0.8733]], "relaxed_in": "r²SCAN", "starting_structure": "a calculated one from the Alexandria database"}, "values": {"sites": {"Ir1": {"isomer_shift_mm_per_s": -0.23, "quadrupole_splitting_mm_per_s": -0.71, "Vzz_1e21_V_per_m2": -4.62, "asymmetry": 0, "Vzz_axis": "along c"}, "Ir2": {"isomer_shift_mm_per_s": 0.28, "quadrupole_splitting_mm_per_s": 0.38, "Vzz_1e21_V_per_m2": 2.47, "asymmetry": 0.23, "Vzz_axis": "at right angles to c"}}, "mean_isomer_shift_mm_per_s": 0.11}, "ground_state": {"method": "r²SCAN", "program": "dft", "energy_above_hull_meV_per_atom": 36, "magnetic_order": "none"}, "notes_on_the_results": {"notes": ["The parameters are for atoms at rest. Velocities are for the γ ray of 73 keV. The splitting has the sign of eQVzz, for the ground level's tabulated quadrupole moment Q of +751 mb (Stone, IAEA, INDC(NDS)-0833, 2021). A site's number counts its element's sites in the structure's order.", "At Ir1, a coarser mesh of k-points changes the quadrupole splitting by 0.05 mm/s.", "By Löwdin's projections in the DFT code, Ir1's d orbitals hold 8.25 electrons, and dxy + dx²−y² − (dxz + dyz)/2 − dz² is −0.09, with z along the axis of Vzz; Ir2's d orbitals hold 8.24 electrons, and dxy + dx²−y² − (dxz + dyz)/2 − dz² is +0.02, with z along the axis of Vzz. These counts move charge from anions to cations, so they compare only between sites with like neighbours, and to about 0.03 electron. A positive imbalance makes Vzz more positive, but uneven p orbitals, which aren't counted, often outweigh it.", "The isomer shift is against Ir metal, from the density at the nucleus by a straight line that is fitted to the measured shifts of 7 sites. So few sites make the known error itself unsure, and five of them are complex ions, which we calculated in salts of our own choice."]}, "run_times": {"this_property": ["r²SCAN single point with electric field gradients (10 atoms, 1,800 k-points): 3.2 min on 4 vCPUs (Intel Xeon).", "r²SCAN single point with electric field gradients on a coarser k-mesh as a check (10 atoms, 784 k-points): 3.1 min on 4 vCPUs (Intel Xeon).", "r²SCAN single point (10 atoms, 384 k-points): 32 s on 4 vCPUs (AMD EPYC).", "Together these used 28 vCPU-minutes."]}}